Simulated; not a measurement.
{"formula": "RbNaCd2Sb2", "space_group": "P-3m1", "property": "orbital make-up of the electronic states", "method": {"name": "r²SCAN+rVV10, with Löwdin's projections of the states", "program": "our DFT code", "known_error": "In our tests on 61 crystals, our DFT code and VASP agreed within 0.05 eV on a centre and 1 point on a share nine times in ten, but another choice of orbitals often changes a share by 10 to 60% of itself, and typically moves a centre by 0.1 eV, or by 0.3 for an early metal's d and 0.7 for a metal's p."}, "notes": ["Our DFT code projects the states on free atoms' orbitals, made orthogonal by Löwdin's method, and our own script averages over energy, so counts and shares are approximate.", "A shell's centre is the mean energy of the middle 80% of its filled states, over all its element's atoms, and its marks are the means around their 10% and 90% points. Its count includes its share of the bonds, so a formally empty shell has one too.", "In our tests against measurement (in arXiv:1505.05245 and arXiv:2007.11150), r²SCAN put the d states of Zn and Cd 1.6 to 3.2 eV too high.", "Energies are from the valence-band top, and states are counted down to −17 eV. A shell may have gaps between its marks, so its centre is a mean and needn't be a level. Weight in a distant band can pull a mark far out, and the centre too.", "The shares of the highest filled and the lowest empty state are means over any states that are degenerate with them. Those within 0.3 eV can differ, since a flatter band nearby can outweigh that state.", "These states are calculated without spin–orbit coupling, which would split Rb 4p and Sb 5p, and could mix or swap the make-up of the band edges."], "caution": "Some of these results are doubtful; see the notes after them.", "values": {"filled_shells": {"Rb 4p": {"electrons_per_atom": 6.0, "centre_eV": -11.8, "lower_mark_eV": -11.9, "upper_mark_eV": -11.7}, "Cd 4d": {"electrons_per_atom": 10.0, "centre_eV": -9.08, "lower_mark_eV": -9.5, "upper_mark_eV": -8.6}, "Sb 5s": {"electrons_per_atom": 1.8, "centre_eV": -8.96, "lower_mark_eV": -10.0, "upper_mark_eV": -5.8}, "Sb 5p": {"electrons_per_atom": 4.6, "centre_eV": -1.92, "lower_mark_eV": -4.3, "upper_mark_eV": -0.6}}, "shares_within_0.3_eV_of_the_valence_band_top_percent": {"Sb 5p": 92, "Cd 4d": 2, "the rest": 5}, "shares_within_0.3_eV_of_the_conduction_band_bottom_percent": {"Sb 5s": 18, "Sb 5p": 11, "the rest": 70}, "shares_of_the_highest_filled_state_percent": {"Sb 5p": 93, "Cd 4d": 3, "the rest": 4}, "shares_of_the_lowest_empty_state_percent": {"Sb 5s": 22, "Sb 5p": 1, "the rest": 77}}, "structure": {"cell": {"a": 4.839, "c": 9.008}, "sites": [["Rb", "1a", 0, 0, 0], ["Na", "1b", 0, 0, 0.5], ["Cd", "2d", "1/3", "2/3", 0.3437], ["Sb", "2d", "1/3", "2/3", 0.7212]], "relaxed_in": "r²SCAN+rVV10", "starting_structure": "a calculated one from the Alexandria database"}, "ground_state": {"method": "r²SCAN+rVV10", "program": "our DFT code", "energy_above_hull_meV_per_atom": 18, "magnetic_order": "none"}, "notes_on_the_results": {"notes": ["The highest energy at which Rb 4p holds most of the states is −11.68 eV, and the next band begins 1.45 eV above that.", "The rest of the states lies in shells that aren't named, such as most elements' outer s, or in no orbital, as between the atoms. At the conduction-band bottom it is so large that the named shells are a poor description. Most metals' empty p shells aren't projected on, so their neighbours' counts and shares take in part of that weight.", "The remaining notes are on the crystal's structure and ground state.", "In r²SCAN+rVV10, a gap as narrow as this crystal's is often half the real one, or less."]}, "run_times": {"this_property": ["Our DFT code, r²SCAN+rVV10 single point with density of states (6 atoms, 324 k-points, 1,014-point k-mesh for the density of states): 11 s on 16 vCPUs (Intel Xeon)."]}}